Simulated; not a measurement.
{"material": "amorphous Si₈₁La₁₉ oxide", "family": "silicate glasses and oxynitrides", "design": {"base": "Si", "second": "La", "second_percent": 19, "third": null, "third_percent": 0, "fourth": null, "fourth_percent": 0, "nitrogen": 0}, "nominal_atomic_percent": {"La": 6.54, "O": 65.58, "Si": 27.88}, "method": "One cell of this glass, which learned potentials quenched from the melt and DFT then relaxed. One cell's values scatter about the glass's. Springs kept the hot anions from pairing. So fast a quench leaves more disorder than a real glass has, and the composition may really crystallise or unmix. VASP then calculated the cells in r²SCAN+rVV10 at one k-point, without spin. A cell counts as relaxed if no force is over 0.15 eV/Å. A learned potential proposes how the ions follow a strain or a field, and directions in which it slides are pinned. That can leave one cell's modulus a fifth too high. The moduli are Voigt's averages, an upper bound. Neighbours are counted within 1.32 times the cation's usual distance to its three nearest anions, and their means are over the cations. The mean bond length averages each kind of bond's median. The formation energy is from the elements' crystals and molecules, whose runs had their own cutoff and k-meshes, with no correction. The electrons' responses are plain r²SCAN's. The spectrum is of independent electrons on a finer mesh, with the empty bands raised by HSE06's shift. Tauc's line is fitted where α is 30,000 to 200,000 per cm, and no gap is given where it ends well below the cells' lowest transitions. The index is at 633 nm, from ε∞ in a finite field, with that spectrum's dispersion.", "check_against_measurements": {"summary": "Against measurements on dense films and bulk glasses of oxides and oxynitrides, this method's mean error, and its root-mean-square error in a change, were: density 1% low and 5% (45 cases); Young's modulus 18% low and 21% (29 cases); index 1% high and 3% (34 cases); dielectric constant κ 3% low and 37% (76 cases); Tauc gap 13% low and 23% (31 cases, and 1 with no value). Over amorphous materials of all sorts, they were 1% high and 2% for 50 bond lengths, and 1% high and 13% for 53 coordination numbers. No formation energy or thermal conductivity was compared.", "properties": {"density": {"bar": "met", "least_change_taken_as_resolved": "12%"}, "Young's modulus": {"bar": "missed, with an error in a change of 21% (23% among films), against a bar of 11% and 64% for predicting no change", "least_change_taken_as_resolved": "26%"}, "refractive index": {"bar": "missed, with an error in a change of 4.1% among films, against a bar of 3.5% and 19% for predicting no change", "least_change_taken_as_resolved": "7%"}, "dielectric constant κ": {"bar": "missed, with an error in a change of 37% (45% among films), against a bar of 15% and 90% for predicting no change", "least_change_taken_as_resolved": "57%"}, "Tauc gap": {"bar": "missed, with an error in a change of 23%, against a bar of 9% and 39% for predicting no change", "least_change_taken_as_resolved": "26%"}, "mean bond length": {"bar": "missed, with an error in a change of 2.7% among films, against a bar of 2% and 22% for predicting no change", "least_change_taken_as_resolved": "4%"}, "mean coordination number": {"bar": "missed, with an error in a change of 13% (15% among films), against a bar of 10% and 69% for predicting no change", "least_change_taken_as_resolved": "17%"}}}, "atoms_in_the_cell": {"La": 6, "O": 65, "Si": 28}, "density_g_per_cm3": 3.136, "youngs_modulus_gpa": 71.994, "mean_coordination": 4.529, "mean_bond_length_angstrom": 1.868, "formation_energy_ev_per_atom": -3.108, "static_dielectric_constant": 6.622, "refractive_index": 1.598, "tauc_gap_ev": 6.477, "bulk_modulus_gpa": 47.357, "shear_modulus_gpa": 28.876, "electronic_dielectric_constant": 2.523, "hse06_gap_between_levels_at_gamma_ev": 5.533, "failures": [], "structure_from_the_learned_potential": {"cubic_cell_side_angstrom": 11.218, "positions_angstrom": {"La": [[4.428, 3.915, 0.353], [5.874, 7.115, 1.965], [1.676, 9.764, 5.769], [4.796, 10.797, 2.145], [5.165, 6.898, 5.809], [9.769, 8.322, 5.068]], "O": [[4.147, 10.829, 6.056], [1.633, 0.943, 9.618], [6.023, 3.473, 8.457], [6.644, 4.815, 6.31], [4.058, 1.935, 2.051], [6.437, 3.192, 0.779], [1.636, 5.0, 6.274], [10.819, 4.496, 3.306], [8.915, 6.806, 6.596], [10.835, 10.824, 4.95], [4.074, 2.228, 7.09], [0.742, 7.408, 5.184], [10.642, 0.495, 8.262], [6.647, 0.855, 6.775], [0.323, 3.637, 0.903], [6.871, 9.554, 2.021], [6.201, 5.503, 4.032], [4.252, 8.715, 0.899], [9.503, 7.713, 2.96], [7.316, 1.175, 10.518], [4.951, 1.3, 9.333], [5.538, 6.083, 10.912], [8.748, 10.315, 7.015], [0.918, 2.813, 7.766], [6.397, 2.76, 4.766], [4.895, 8.247, 9.504], [8.523, 1.169, 5.21], [9.424, 8.094, 0.283], [3.03, 7.381, 6.488], [5.02, 8.865, 4.346], [0.393, 10.115, 10.786], [9.014, 2.7, 0.676], [5.308, 10.58, 10.896], [2.603, 3.758, 3.359], [6.12, 0.114, 4.407], [5.91, 6.189, 8.256], [11.052, 1.096, 0.714], [3.011, 6.14, 4.363], [0.246, 10.323, 2.18], [8.248, 4.94, 8.423], [10.357, 5.918, 1.129], [8.874, 10.672, 3.394], [6.74, 10.533, 8.812], [6.405, 9.488, 6.391], [2.411, 11.15, 0.88], [1.605, 1.385, 2.933], [7.294, 0.905, 1.84], [9.408, 9.522, 9.318], [3.6, 1.716, 4.638], [7.798, 6.376, 1.446], [8.552, 4.098, 4.444], [1.932, 0.653, 6.511], [2.673, 10.27, 3.361], [10.123, 1.96, 3.558], [11.119, 9.275, 7.217], [10.714, 5.064, 7.674], [10.797, 3.389, 5.649], [7.408, 7.759, 9.828], [3.627, 3.561, 9.458], [9.128, 10.571, 0.814], [4.118, 5.517, 2.06], [9.789, 6.937, 9.14], [2.937, 9.855, 9.946], [10.721, 2.565, 9.848], [1.54, 5.714, 2.087]], "Si": [[6.749, 4.787, 7.929], [0.398, 1.684, 8.813], [9.418, 5.988, 7.887], [3.381, 1.136, 6.129], [1.965, 6.475, 5.641], [0.138, 4.937, 1.857], [5.379, 10.12, 5.267], [4.577, 2.682, 8.555], [8.034, 10.642, 2.011], [6.111, 0.347, 9.872], [2.83, 5.304, 2.968], [6.937, 1.321, 5.229], [9.249, 7.034, 1.524], [0.425, 4.058, 6.851], [1.679, 11.072, 2.396], [1.835, 10.862, 10.572], [10.557, 2.544, 0.229], [9.731, 0.541, 4.288], [4.298, 9.255, 10.614], [7.528, 2.067, 0.662], [10.717, 10.738, 0.784], [2.985, 2.207, 3.222], [10.093, 10.203, 8.008], [7.201, 10.624, 7.3], [9.008, 8.082, 9.955], [10.042, 3.452, 4.232], [6.988, 4.307, 4.769], [5.968, 7.028, 9.71]]}}, "structure_relaxed_by_dft": {"cubic_cell_side_angstrom": 11.21, "positions_angstrom": {"La": [[4.428, 3.92, 0.317], [5.845, 7.124, 1.979], [1.695, 9.762, 5.773], [4.785, 10.813, 2.141], [5.144, 6.875, 5.829], [9.766, 8.333, 5.072]], "O": [[4.163, 10.805, 6.049], [1.64, 0.95, 9.615], [6.026, 3.476, 8.465], [6.65, 4.799, 6.31], [4.033, 1.944, 2.029], [6.427, 3.19, 0.804], [1.622, 4.984, 6.232], [10.809, 4.491, 3.312], [8.925, 6.814, 6.599], [10.841, 10.818, 4.939], [4.113, 2.234, 7.048], [0.737, 7.405, 5.176], [10.636, 0.502, 8.262], [6.648, 0.85, 6.768], [0.322, 3.631, 0.913], [6.852, 9.543, 2.027], [6.181, 5.524, 4.049], [4.235, 8.719, 0.9], [9.47, 7.713, 2.966], [7.314, 1.178, 10.521], [4.959, 1.288, 9.302], [5.529, 6.096, 10.904], [8.759, 10.307, 7.002], [0.924, 2.814, 7.756], [6.376, 2.756, 4.748], [4.898, 8.257, 9.489], [8.518, 1.175, 5.201], [9.42, 8.1, 0.293], [3.021, 7.359, 6.495], [5.039, 8.827, 4.341], [0.386, 10.107, 10.766], [9.007, 2.704, 0.692], [5.303, 10.579, 10.889], [2.59, 3.754, 3.387], [6.125, 0.099, 4.396], [5.918, 6.189, 8.247], [11.038, 1.089, 0.714], [3.003, 6.147, 4.35], [0.238, 10.303, 2.172], [8.258, 4.94, 8.42], [10.328, 5.911, 1.135], [8.865, 10.657, 3.399], [6.757, 10.518, 8.81], [6.417, 9.468, 6.388], [2.405, 11.132, 0.883], [1.59, 1.378, 2.93], [7.288, 0.908, 1.856], [9.404, 9.527, 9.315], [3.608, 1.679, 4.61], [7.771, 6.385, 1.439], [8.528, 4.093, 4.42], [1.957, 0.652, 6.526], [2.673, 10.262, 3.368], [10.112, 1.957, 3.544], [11.131, 9.272, 7.222], [10.723, 5.071, 7.674], [10.752, 3.38, 5.658], [7.409, 7.765, 9.81], [3.611, 3.541, 9.424], [9.107, 10.562, 0.811], [4.104, 5.49, 2.053], [9.798, 6.941, 9.145], [2.933, 9.852, 9.925], [10.714, 2.568, 9.844], [1.525, 5.718, 2.099]], "Si": [[6.758, 4.783, 7.927], [0.405, 1.69, 8.806], [9.428, 5.993, 7.892], [3.403, 1.128, 6.114], [1.956, 6.465, 5.63], [0.127, 4.936, 1.859], [5.392, 10.092, 5.257], [4.582, 2.672, 8.531], [8.021, 10.63, 2.016], [6.119, 0.344, 9.863], [2.819, 5.293, 2.968], [6.93, 1.32, 5.22], [9.225, 7.033, 1.528], [0.418, 4.051, 6.841], [1.667, 11.052, 2.398], [1.832, 10.853, 10.563], [10.547, 2.541, 0.234], [9.727, 0.54, 4.283], [4.291, 9.257, 10.603], [7.521, 2.069, 0.677], [10.697, 10.72, 0.777], [2.971, 2.204, 3.215], [10.097, 10.199, 8.005], [7.21, 10.611, 7.294], [9.009, 8.087, 9.954], [10.021, 3.446, 4.228], [6.968, 4.304, 4.761], [5.968, 7.037, 9.697]]}}, "run_times": ["melt and quench on the learned potential PET-MAD-S 1.6 (with VASP's single points, to correct its pressure), 6 runs (96 to 104 atoms): 3,174 to 5,737 s each on 4 vCPUs (AMD EPYC, Intel Xeon).", "r²SCAN+rVV10 relaxation in VASP, 6 runs (96 to 104 atoms): 253 to 920 s each on 16 vCPUs (AMD EPYC).", "r²SCAN response to a field in VASP, 4 runs (96 to 104 atoms): 1,295 to 2,227 s each on 16 vCPUs (AMD EPYC).", "r²SCAN response to a field in VASP (again, by damped steps, as the Born charges had missed their sum rule), 2 runs (99 atoms): 2,414 to 3,061 s each on 16 vCPUs (AMD EPYC).", "r²SCAN+rVV10 force constants in VASP, 4 runs (96 to 104 atoms): 592 to 886 s each on 16 vCPUs (AMD EPYC).", "r²SCAN+rVV10 elastic constants in VASP, 6 runs (96 to 104 atoms): 725 to 1,534 s each on 16 vCPUs (AMD EPYC, Intel Xeon).", "HSE06 levels in VASP, 4 runs (96 to 104 atoms): 158 to 246 s each on 16 vCPUs (AMD EPYC, Intel Xeon).", "r²SCAN optical spectrum in VASP, 4 runs (96 to 104 atoms): 501 to 967 s each on 16 vCPUs (AMD EPYC)."]}